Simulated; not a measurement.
{"property": "capture of carriers at a defect's level", "host": "α-Al₂O₃", "formula": "Al2O3", "space_group": "R-3c", "defect": "an interstitial Au", "symbol": "Au_i", "level": "(+1/0)", "method": "Every value is calculated by DFT, and not measured, in our plane-wave PAW DFT code. Each is under its method's name: the screened hybrid HSE06; DD-r²SCAN, which is r²SCAN with a share of 1/ε∞ = 0.322 of unscreened exact exchange; the middle-range hybrid HISS; or plain r²SCAN, whose gap is too narrow. The cell has 190 sites, on r²SCAN's lattice, with one mean-value k-point and smooth cutoffs centred on 510 eV (HSE06 and HISS) and 540 eV (DD-r²SCAN and r²SCAN). Each charge's start came from a search of many sites, shapes and spins in r²SCAN and HSE06. HSE06 relaxed those starts. To find two states that a downhill path joins, one charge's structure is then given the other charge and relaxed. Each method relaxed both states at those spins, and followed each along the line through the minima, with closed shells kept unpolarised. Lower electronic states were searched for at both minima's structures, and not at the other points. The points take a looser SCF tolerance than the default, which moved a test's energy by under 0.2 meV. Where the carrier leaves its orbital on the defect, the difference of the two curves is extended as a straight line. Levels have Kumagai and Oba's correction (Phys. Rev. B 89, 195205), and count from that method's own band edges. The ions beyond the cell are added, as a second vibration that a point charge displaces, to the relaxation energies, Huang–Rhys factors, light, barriers and cross-sections. Cross-sections follow Alkauskas, Yan and Van de Walle (Phys. Rev. B 90, 075202), on each method's anharmonic curves. All take HSE06's electron–phonon coupling with the bands within 26 meV of the edge, uncorrected for the cell's charge, and a point charge's Sommerfeld factor at HSE06's harmonic mean mass. That analysis is by our own code. There is no spin–orbit coupling, dispersion term, vibrational entropy or narrowing of the gap by vibrations.", "lab_check": {"result": "This kind missed most of the marks that were set before it was compared with measurements. Only its levels passed. The figures are HSE06's, mostly for Si, Ge and GaN, and no gate oxide or silicon nitride was checked.", "levels": "Passed in HSE06 and DD-r²SCAN, and missed in the other two. 55 of 57 were found, and missed by 0.13 eV on average (10% of the gap), and by up to 0.67. DD-r²SCAN's missed by 0.13, HISS's by 0.18 and r²SCAN's by 0.28. Differences within a host missed by 0.14 eV, which is 90% of their mean size, though those over 0.2 eV had the right sign in 93% of pairs. The only three in oxides (Ga₂O₃ and ZnO) were all about 0.4 eV too shallow (34 to 71% of their depth). HSE06's gaps of GaN and AlN are 8% too narrow, and the other hybrids' 5 to 16% too wide. Oxides' gaps may be further off.", "relaxation_energies": "Missed. 20 were too large by 0.17 eV on average (53% of the measured mean), as an offset and not a factor, and the other hybrids' were larger still. In GaN about 0.07 eV of that comes from how the measured ones are defined. Changes within a host were good to 28%, and those over 0.1 eV had the right sign in 96% of pairs. Ten phonon energies were 37% too low, largely as they leave out the ions beyond the cell.", "light": "Missed. All 16 energies were too low, by 0.45 eV on average (17%; DD-r²SCAN's missed by 12% and HISS's by 11%) and by up to 1.3 in ZnO, though changes over 0.2 eV within a host all had the right sign. Ten widths in GaN were within 11% on average, but their order was unreliable.", "cross_sections": "Missed badly. 30 of 44 got a value. The 16 that release under three times their relaxation energy were off by a median factor of 10, and by up to 10⁵. The other 14 were off by a median factor of about 6,000, and by up to 10¹⁰ or more, nearly all too low, as were all 7 at attractive centres.", "barriers": "Missed. The cross-sections' own had a value for only 11, which missed by 0.02 eV on average, or as much as their size. Of the 16 classical barriers on the curves, 8 were under 0.1 eV, and the rest were 0.12 to 2.3 eV. So a high barrier or a small cross-section here doesn't show that the real capture is slow."}, "known_error": "A random sample, of 69 levels of 25 defects, was repeated in HSE06 in a cell about twice as large, at one k-point. In gaps over 2 eV the levels moved by 0.3% of the gap on average, the relaxation energies by 1.5% of their mean and the barriers by 5% of theirs. In narrower gaps those were 1.3%, 7% and 27%, the last mostly in a few cases. Cross-sections typically moved under twofold, but at worst by over 10⁵ (in Ge). By the later, fuller set of those repeats, about one in nine distances between the minima, and one in seven Huang–Rhys factors, moved by 10% or more. Searching 26 crossings in all coordinates changed their barriers by about 20% of their mean, and lowered 5 by over 0.1 eV. In a small cell, VASP's HSE06 repeated 172 sums of the two relaxation energies to 0.3% of their mean in the wider gaps, and to 0.5% in the narrower. In one more it ended in another electronic state, and was 55% higher. A barrier that rests on an extended curve is rough. Searching 47 defects again, with three times the random moves, found a state that was over 0.1 eV lower at 5 of their 154 stable charges (3%), all in oxides.", "definitions": "Q is the mass-weighted distance along the straight line from the higher charge's minimum (x = 0) to the lower's (x = 1). A charge's relaxation energy is its energy at the other's structure above its own minimum. Its phonon energy is from the cell's curvature along Q about that minimum, and its Huang–Rhys factor counts the phonons in its relaxation. A barrier on the curves is the least classical energy at which the two states meet, with the carrier at its band's edge. Tunnelling or a crossing off the line can make a real activation energy far lower, and a repulsive centre's field adds to it. Marcus's is (released − λ)²/4λ, for the mean relaxation energy λ, where the two are within twofold. A capture is inverted if it releases more than the final charge's relaxation energy. Light's energies are vertical ones, between the level and that band's edge. They're given where they lie in the gap and both charges keep the carrier on the defect, and don't show that it glows. A width is at half height, for a Gaussian. It takes one vibration along the line for all those in the cell, and so is narrower than they would give wherever soft and stiff ones both take part. A cross-section is for direct capture by many phonons alone, into one final structure, and is the coefficient over √(3kT/m), with the density-of-states mass. It leaves out capture through excited or hydrogen-like states, other vibrations, Auger capture and light, so a real one can be far larger. The carrier is taken to be in its band, though many oxides trap holes by themselves. A host's atom between the sites, with an empty site beside it, has sometimes just swung aside by about 1 Å, with its bonds whole. A small v is a vacancy.", "notes_with_values_in_HSE06_unless_they_name_another_method": ["Some of these results are doubtful; see the notes after them."], "band_gap_eV": {"HSE06": 8.11, "DD-r²SCAN": 10.15, "HISS": 9.45, "r²SCAN": 7.15}, "level_above_valence_band_eV": {"HSE06": 7.23, "DD-r²SCAN": 8.43, "HISS": 8.13, "r²SCAN": 6.3}, "distance_between_the_minima_u½Å": {"HSE06": 4.43, "DD-r²SCAN": 4.6, "HISS": 4.48, "r²SCAN": 4.63}, "longest_move_of_an_atom_Å": {"HSE06": 0.4, "DD-r²SCAN": 0.44, "HISS": 0.46, "r²SCAN": 0.43}, "part_of_each_relaxation_energy_from_ions_beyond_the_cell_eV": 0.39, "states": [{"charge": 1, "net_spin_μB": 0, "structure_in_HSE06": "One Al lies between the sites, with 6 O at 1.80 to 1.93 Å and 2 Al at 2.31 to 2.32 Å. One Au lies 0.71 Å from a 6-fold site of Al, with 4 O at 2.03 to 2.61 Å. Those two atoms are 3.00 Å apart.", "relaxation_energy_eV": {"HSE06": 2.03, "DD-r²SCAN": 2.3, "HISS": 2.32, "r²SCAN": 2.01}, "phonon_energy_meV": {"HSE06": 31, "DD-r²SCAN": 33, "HISS": 34, "r²SCAN": 30}, "Huang_Rhys_factor": {"HSE06": 57.0, "DD-r²SCAN": 62.0, "HISS": 60.0, "r²SCAN": 57.0}}, {"charge": 0, "net_spin_μB": 1, "structure_in_HSE06": "One Al lies between the sites, with 5 O at 1.79 to 2.15 Å. One Au lies 0.54 Å from a 6-fold site of Al, with 5 O at 2.09 to 2.62 Å and 1 Al at 2.45 Å. Those two atoms are 2.45 Å apart.", "relaxation_is_a_rough_one_from_an_extended_curve_in": "HSE06, DD-r²SCAN, HISS and r²SCAN", "relaxation_energy_eV": {"HSE06": 1.48, "DD-r²SCAN": 1.5, "HISS": 1.5, "r²SCAN": 1.46}, "phonon_energy_meV": {"HSE06": 28, "DD-r²SCAN": 30, "HISS": 31, "r²SCAN": 28}, "Huang_Rhys_factor": {"HSE06": 43.0, "DD-r²SCAN": 40.0, "HISS": 39.0, "r²SCAN": 42.0}}], "electron_capture": {"reaction": "Au_i(+1) + e⁻ → Au_i(0)", "centre": "attractive", "energy_released_eV": {"HSE06": 0.88, "DD-r²SCAN": 1.72, "HISS": 1.32, "r²SCAN": 0.85}, "barrier_rests_on_an_extended_curve_in": "HSE06, DD-r²SCAN, HISS and r²SCAN", "barrier_on_the_curves_eV": {"HSE06": 0.08, "DD-r²SCAN": 0.01, "HISS": 0.01, "r²SCAN": 0.08}, "Marcus's_barrier_eV": {"HSE06": 0.11, "DD-r²SCAN": 0.0, "HISS": 0.05, "r²SCAN": 0.11}, "absorbed_light_that_frees_the_carrier_eV": {"HSE06": 2.91, "DD-r²SCAN": 4.02, "HISS": 3.63, "r²SCAN": 2.86}, "doubts_on_the_cross_section": "A value over 1.1e-13 cm² passes what s-wave scattering allows at 300 K, so it only shows that the capture is very fast.", "direct_multiphonon_cross_section_at_300_K_cm²": {"HSE06": 6.1e-13, "DD-r²SCAN": 5.4e-12, "HISS": 5.9e-12, "r²SCAN": 5.4e-13}, "its_range_among_the_hybrids_in_decades": 1.0, "in_HSE06": {"coupling_eV_per_u½Å": 0.17, "coupling_taken_at": "Au_i(0)", "Sommerfeld_factor_at_300_K": 10.0, "coefficient_at_300_K_cm³_per_s": 1.1e-05, "cross_section_cm²": {"150 K": 6.8e-13, "450 K": 5.8e-13}, "its_activation_energy_near_300_K_eV": 0.0}}, "hole_capture": {"reaction": "Au_i(0) + h⁺ → Au_i(+1)", "centre": "neutral", "energy_released_eV": {"HSE06": 7.23, "DD-r²SCAN": 8.43, "HISS": 8.13, "r²SCAN": 6.3}, "barrier_on_the_curves_eV": {"HSE06": "over 2.5", "DD-r²SCAN": "over 2.5", "HISS": "over 2.5", "r²SCAN": "over 2.5"}, "Marcus's_barrier_eV": {"HSE06": "over 2.5", "DD-r²SCAN": "over 2.5", "HISS": "over 2.5", "r²SCAN": "over 2.5"}, "emitted_light_eV": {"HSE06": 5.21, "DD-r²SCAN": 6.13, "HISS": 5.81, "r²SCAN": 4.29}, "its_width_at_0_K_eV": {"HSE06": 0.66, "DD-r²SCAN": 0.68, "HISS": 0.68, "r²SCAN": 0.64}, "doubts_on_the_cross_section": "In HSE06 the capture releases over three times its relaxation energy, where one vibration gives far too little, and other routes usually take over.", "direct_multiphonon_cross_section_at_300_K_cm²": {"HSE06": "under 1e-24", "DD-r²SCAN": "under 1e-24", "HISS": "under 1e-24", "r²SCAN": "under 1e-24"}, "in_HSE06": {"coupling_eV_per_u½Å": 0.0093, "coupling_taken_at": "Au_i(0)", "Sommerfeld_factor_at_300_K": 1.0}}, "agreement_between_methods": {"the_level_lies": {"in the gap's upper half": "HSE06, DD-r²SCAN, HISS and r²SCAN"}, "the_lower_barrier_on_the_curves_is": {"the electron's": "HSE06, DD-r²SCAN, HISS and r²SCAN"}, "the_electron's_capture_is": {"not inverted": "HSE06, HISS and r²SCAN", "inverted": "DD-r²SCAN"}, "the_hole's_capture_is": {"inverted": "HSE06, DD-r²SCAN, HISS and r²SCAN"}, "range_of_λ_among_the_hybrids_as_percent_of_its_mean": 9}, "atoms_in_HSE06": {"orbital_that_takes_the_carrier": "By Löwdin's projections at x = 0.5 and one k-point, which can make like atoms differ, it has 31% on Au1 (mostly s), 9% on O1 (mostly p), 7% on Al1 (mostly p), 6% on O8 (mostly p) and 6% on O7 (mostly p), and 6% on the half of the atoms that is furthest from the defect.", "bonds_and_near_distances_that_change_most_Å_from_+1_to_0": ["O6–Al1 1.934 → 2.345", "O5–Al1 1.879 → 2.150", "O1–Al5 1.956 → 1.814", "O1–Au1 2.142 → 2.263", "O8–Au1 2.062 → 2.177", "Al4–O9 2.079 → 2.185"], "columns": "atom | place at x = 0, in Å from the defect's middle | move to x = 1, in Å | moments at x = 0 and 1, in μB | Bader charges likewise", "nearest_atoms": ["Au1 | 0.01 1.42 0.48 | -0.10 -0.12 -0.15 | 0.00 0.32 | 0.47 -0.12", "Al1 | -0.01 -1.42 -0.48 | 0.04 0.40 0.04 | 0.00 0.08 | 2.57 2.53", "O1 | -1.00 -0.46 0.67 | -0.14 -0.18 0.18 | 0.00 0.15 | -1.66 -1.71", "O2 | 0.75 -0.19 -1.62 | 0.14 0.04 -0.17 | 0.00 0.05 | -1.72 -1.74", "O3 | 1.50 -1.41 0.59 | 0.02 0.02 0.02 | 0.00 0.02 | -1.74 -1.75", "O4 | -1.54 -1.51 -1.54 | 0.06 0.07 0.06 | 0.00 0.01 | -1.74 -1.75", "O5 | 0.79 -2.76 -1.53 | 0.04 0.04 0.03 | 0.00 0.00 | -1.74 -1.73", "O6 | -0.72 -2.88 0.58 | 0.01 -0.08 0.07 | 0.00 0.00 | -1.74 -1.73", "O7 | -0.96 3.19 0.63 | 0.04 0.00 0.04 | 0.00 0.04 | -1.58 -1.62", "O8 | 2.04 1.12 0.67 | 0.02 0.05 0.00 | 0.00 0.07 | -1.59 -1.63", "Al2 | 0.02 -1.44 -2.79 | 0.03 -0.04 0.04 | 0.00 0.00 | 2.57 2.58", "Al3 | -0.01 -1.49 1.84 | -0.03 -0.09 0.02 | 0.00 0.01 | 2.58 2.58", "Al4 | -2.41 0.03 -0.74 | 0.03 0.09 0.01 | 0.00 0.04 | 2.59 2.58", "Al5 | -2.43 -0.10 1.96 | -0.01 -0.03 0.05 | 0.00 0.01 | 2.59 2.59", "O9 | -3.18 -1.35 0.61 | -0.08 -0.01 0.01 | 0.00 0.01 | -1.71 -1.71"]}, "curves_in_HSE06": {"columns": "x | Q in u½Å | the cell's energy in eV above its own minimum, of Au_i(+1) | of Au_i(0). Brackets mark a point that the curve leaves out, as one charge's electrons are changing their state there or before it, and a dash one that wasn't obtained.", "points": ["-0.92 | -4.08 | 2.631 | (3.530)", "-0.71 | -3.12 | 1.429 | (2.321)", "-0.49 | -2.16 | 0.630 | (1.499)", "-0.27 | -1.20 | 0.179 | (0.997)", "0.00 | 0.00 | 0.000 | (0.666)", "0.25 | 1.11 | 0.125 | (0.480)", "0.50 | 2.21 | 0.457 | 0.284", "0.75 | 3.32 | 0.959 | 0.091", "1.00 | 4.43 | 1.630 | 0.000", "1.33 | 5.89 | 2.867 | 0.248", "1.50 | 6.63 | 3.719 | 0.632", "1.70 | 7.54 | 5.057 | 1.442", "1.89 | 8.38 | 6.717 | 2.652"]}, "host_crystal": {"primitive_cell_Å": ["-4.7596 0.0000 0.0000", "2.3798 -4.1219 0.0000", "-2.3798 1.3740 4.3321"], "supercell_matrix": [[-2, -3, -1], [0, 2, -1], [3, 0, -1]], "nearest_image_Å": 12.7, "means_over_directions_in_r²SCAN": {"optical_permittivity": 3.1, "static_permittivity": 10.1, "mean_longitudinal_optical_phonon_meV": 108}, "masses_of_one_band_and_valley_in_HSE06": {"electron": {"density_of_states": 0.38, "harmonic_mean": 0.38}, "hole": {"density_of_states": 2.1, "harmonic_mean": 0.9}}}, "notes_on_the_results": {"notes_with_values_in_HSE06_unless_they_name_another_method": ["This Au_i(0) lies 1.16 eV above the lowest that was found at that charge, and so is metastable. The level between the two charges' lowest states is at 6.07 eV from the valence band's edge.", "In Au_i(0) an atom has taken another's site."]}, "run_times": ["HSE06 relaxation and search for lower electronic states in our DFT code, 4 runs (191 atoms): 19 to 29 s each on one H100.", "HSE06 in our DFT code: both charges' relaxations, the points of both curves, and the searches for lower electronic states (191 atoms): 143 s on one H100.", "HSE06 relaxation of the perfect supercell, and band edges in the primitive cell, in our DFT code (190 atoms): 22 s on one H200.", "HSE06 electron–phonon couplings with the band edges in our DFT code (191 atoms): 109 s on one H100.", "DD-r²SCAN in our DFT code: both charges' relaxations, the points of both curves, and the searches for lower electronic states (191 atoms): 190 s on one H100.", "DD-r²SCAN relaxation of the perfect supercell, and band edges in the primitive cell, in our DFT code (190 atoms): 14 s on one H200.", "HISS in our DFT code: both charges' relaxations, the points of both curves, and the searches for lower electronic states (191 atoms): 196 s on one H100.", "HISS relaxation of the perfect supercell, and band edges in the primitive cell, in our DFT code (190 atoms): 28 s on one H200.", "r²SCAN in our DFT code: both charges' relaxations, the points of both curves, and the searches for lower electronic states (191 atoms): 1,151 s on 32 vCPUs (Intel Xeon).", "r²SCAN relaxation of the perfect supercell, and band edges in the primitive cell, in our DFT code (190 atoms): 12 s on 32 vCPUs (AMD EPYC)."]}